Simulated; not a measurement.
{"formula": "CsAuI4", "space_group": "C2/c", "property": "electric field gradients and quadrupole couplings", "method": {"name": "r²SCAN+rVV10", "program": "dft", "known_error": "These runs use's own PAW data, which differ from the ground state's."}, "notes": ["The gradients are for atoms at rest. Vzz is the tensor's principal value of largest size. A coupling is the size of eQVzz/h, for the isotope's tabulated quadrupole moment Q (Stone, IAEA, INDC(NDS)-0833, 2021). A site's number counts its element's sites in the structure's order.", "Spin–orbit coupling is left out, which can move the gradients at and beside Au and I. In our tests it moved some heavy elements' by next to nothing, and Bi's in Bi₂Se₃ by over half.", "The remaining notes are on the crystal's structure and ground state.", "In our tests on compounds of Rh, Ir, Pd, Pt or Au with oxygen or a halogen, the gap in r²SCAN+rVV10 was typically 30 to 50% narrower than HSE06's, which may itself be too wide.", "With spin–orbit coupling a gap in r²SCAN+rVV10 is usually too narrow, so it needn't be nearer the real one than the gap without."], "structure": {"cell": {"a": 13.878, "b": 6.704, "c": 11.193, "beta": 99.53}, "sites": [["Cs", "4e", 0, 0.2443, 0.25], ["Au", "4c", 0.25, 0.25, 0], ["I", "8f", 0.0596, 0.2526, 0.9241], ["I", "8f", 0.2287, 0.0485, 0.6512]], "relaxed_in": "r²SCAN+rVV10", "starting_structure": "a guess, made by putting other elements into another crystal's structure, and relaxing or resizing it with learned potentials"}, "values": {"sites": {"Cs": {"Vzz_1e21_V_per_m2": 2.2, "asymmetry": 0.4, "isotope": "133Cs", "quadrupole_coupling_size_MHz": 0.183, "highest_NQR_line_MHz": 0.039}, "Au": {"Vzz_1e21_V_per_m2": 11.0, "asymmetry": 0.33, "Vzz_axis": "at 90° to its shortest bond (to I)", "isotope": "197Au", "quadrupole_coupling_size_MHz": 146, "highest_NQR_line_MHz": 74.3}, "I1": {"Vzz_1e21_V_per_m2": 85.2, "asymmetry": 0.15, "isotope": "127I", "quadrupole_coupling_size_MHz": 1417, "highest_NQR_line_MHz": 423}, "I2": {"Vzz_1e21_V_per_m2": 85.5, "asymmetry": 0.1, "isotope": "127I", "quadrupole_coupling_size_MHz": 1422, "highest_NQR_line_MHz": 426}}}, "ground_state": {"method": "r²SCAN+rVV10", "program": "dft", "energy_above_hull_meV_per_atom": 18, "magnetic_order": "none"}, "notes_on_the_results": {"notes": ["By Löwdin's projections in the DFT code, Au's d orbitals hold 9.51 electrons, and dxy + dx²−y² − (dxz + dyz)/2 − dz² is −0.38, with z along the axis of Vzz. These counts move charge from anions to cations, so they compare only between sites with like neighbours, and to about 0.03 electron. A positive imbalance makes Vzz more positive, but uneven p orbitals, which aren't counted, often outweigh it.", "The gradient at Au is less sure than the known error says. Those of linear gold(I) were 11 to 38% too small, and those of square-planar gold(III) up to 1.9 mm/s off, most of all where the measured one is near zero."]}, "run_times": {"this_property": ["r²SCAN+rVV10 single point with electric field gradients (12 atoms, 100 k-points): 21 s on 4 vCPUs (Intel Xeon).", "r²SCAN+rVV10 single point (12 atoms, 100 k-points): 27 s on 16 vCPUs (Intel Xeon).", "Together these used 8.6 vCPU-minutes."]}}